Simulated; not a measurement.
{"material": "amorphous Si₀.₉Dy₀.₁O₁.₉₅ on monolayer WS₂", "family": "amorphous insulators on monolayer channels", "design": {"channel": "WS2", "host": "Si", "guest": "Dy", "share": 0.1, "nitrogen": 0}, "what": "one cell of amorphous Si₀.₉Dy₀.₁O₁.₉₅", "formula": "Dy4O76Si35", "method": "Quenched from the melt with the learned potential PET-MAD, which also gave the vibrations, and relaxed with its cell in r²SCAN (our DFT code). The gap with vibrations is from one snapshot, so its difference from the gap at rest is noisy. A gap is at Γ. It passes over one filled level for every 20 anions, and up to as many empty ones that are spread over fewer than ten atoms. The optical permittivity is from r²SCAN in VASP.", "check_against_measurements": {"summary": "This method failed its check, against 20 barriers for holes by photoemission on MoS₂ and WS₂ of one or more layers. A change of insulator was 1.31 eV off (root mean square), where 0.5 was allowed and predicting no change gives 1.28. The values were 1.0 eV off, and the worst, one each of TiO₂ and ZnO, 2.5 eV. Three changes of channel on silica were 0.95 eV off, against 0.57. Six conduction edges by internal photoemission were from 0.4 eV too low to 1.4 eV too high. These figures are from before hydrogen was tethered to the anions in the melt. The channel's gap, which the barrier for electrons subtracts, is unchecked, as are the density, the permittivity and the bonds.", "properties": {}}, "known_limit": "Where our DFT code holds a lanthanide's 4f shell in the core, it uses pslibrary's PAW files with an added f projector. That projector was set by agreement with VASP, so a repeat in VASP isn't wholly independent.", "caveats": ["The learned potential treated Dy as Y. DFT has Dy with its 4f shell in the core, so the edges leave out any 4f levels.", "By our own rule, a cell is partly crystallised if its cations' strongest Bragg peak is over half a perfect crystal's. Glassy ones have 0.15 to 0.4 of it, and some lie between.", "The hybrid's gaps of these glasses can miss those of real films by about 2 eV either way. Silica's is 9.9 eV against a measured 8.9 (Afanas'ev and Stesmans, 2000)."], "quench_ps": 13.8, "partly_crystallised": false, "density_g_cm3": 2.79, "optical_permittivity_zz": 2.263, "gap_ev": {"r2scan": 5.371, "hse06": 6.48, "dielectric_dependent_pbe0": 9.182, "dielectric_dependent_pbe0_with_vibrations": 8.939}, "cations": {"Dy": {"anions_around": 6.75, "median_bond_angstrom": 2.378}, "Si": {"anions_around": 4.0, "median_bond_angstrom": 1.623}}, "largest_force_left_ev_angstrom": 0.032, "structure_from_learned_potential": {"lattice_angstrom": [[11.974, 0.0, 0.0], [0.0, 11.974, 0.0], [0.0, 0.0, 11.974]], "sites_fractional": [["Si", 0.7309, 0.6066, 0.1723], ["O", 0.3033, 0.1161, 0.9493], ["O", 0.7458, 0.6848, 0.2923], ["O", 0.2758, 0.821, 0.4972], ["O", 0.2934, 0.5656, 0.8635], ["O", 0.0116, 0.9185, 0.8349], ["Si", 0.7253, 0.0258, 0.376], ["Dy", 0.5133, 0.459, 0.1909], ["O", 0.8886, 0.244, 0.6338], ["Si", 0.5746, 0.1374, 0.5271], ["O", 0.0845, 0.52, 0.82], ["O", 0.7695, 0.1242, 0.3006], ["Si", 0.1977, 0.4727, 0.877], ["Si", 0.3577, 0.0486, 0.0542], ["O", 0.7963, 0.001, 0.4927], ["O", 0.8757, 0.5396, 0.7229], ["O", 0.716, 0.6181, 0.5841], ["Si", 0.3277, 0.8606, 0.9027], ["O", 0.9974, 0.0326, 0.6344], ["O", 0.5387, 0.5808, 0.3414], ["Si", 0.5334, 0.4643, 0.7094], ["Si", 0.9307, 0.2849, 0.9066], ["O", 0.5948, 0.1785, 0.918], ["O", 0.1766, 0.5716, 0.437], ["Si", 0.0396, 0.2407, 0.1459], ["Si", 0.9507, 0.5248, 0.8342], ["O", 0.1564, 0.3031, 0.1542], ["O", 0.6425, 0.8637, 0.5551], ["O", 0.9785, 0.8048, 0.0132], ["O", 0.4799, 0.2331, 0.5009], ["O", 0.3963, 0.4397, 0.4121], ["O", 0.1056, 0.9781, 0.0314], ["O", 0.1713, 0.4555, 0.0066], ["O", 0.3516, 0.4176, 0.1352], ["Si", 0.4996, 0.3638, 0.4675], ["Si", 0.3596, 0.7526, 0.5773], ["O", 0.7563, 0.485, 0.2351], ["O", 0.9925, 0.1347, 0.4263], ["O", 0.0657, 0.8362, 0.4431], ["Si", 0.9726, 0.2593, 0.3742], ["Si", 0.2186, 0.422, 0.1291], ["O", 0.7716, 0.4202, 0.5658], ["Si", 0.0648, 0.1004, 0.5356], ["O", 0.1624, 0.0611, 0.7785], ["O", 0.2992, 0.6919, 0.6819], ["O", 0.6122, 0.8891, 0.769], ["Si", 0.29, 0.0819, 0.818], ["Dy", 0.7432, 0.287, 0.2462], ["O", 0.5994, 0.0641, 0.4162], ["O", 0.1342, 0.8711, 0.656], ["Dy", 0.6943, 0.5423, 0.4225], ["Si", 0.7243, 0.1293, 0.9276], ["Si", 0.3417, 0.3149, 0.7345], ["Si", 0.3682, 0.6471, 0.79], ["O", 0.0746, 0.3363, 0.3977], ["Si", 0.7581, 0.5205, 0.6631], ["O", 0.8266, 0.7884, 0.47], ["O", 0.1247, 0.7087, 0.2692], ["Si", 0.0751, 0.9705, 0.7279], ["Si", 0.7766, 0.8813, 0.5568], ["Si", 0.0735, 0.877, 0.9495], ["O", 0.332, 0.6208, 0.2971], ["Si", 0.7436, 0.8933, 0.8065], ["O", 0.1951, 0.8238, 0.9153], ["O", 0.1639, 0.5064, 0.2189], ["O", 0.8138, 0.2209, 0.8905], ["O", 0.9222, 0.6324, 0.9062], ["O", 0.3455, 0.9576, 0.8077], ["O", 0.7101, 0.1239, 0.0671], ["O", 0.1195, 0.9198, 0.2477], ["O", 0.3152, 0.3599, 0.6131], ["O", 0.6015, 0.368, 0.3724], ["O", 0.1687, 0.0206, 0.4999], ["O", 0.7276, 0.9059, 0.3098], ["O", 0.9418, 0.2765, 0.2385], ["O", 0.3998, 0.7526, 0.8688], ["Si", 0.8079, 0.8, 0.3349], ["O", 0.5906, 0.2936, 0.1299], ["O", 0.4179, 0.6548, 0.505], ["Si", 0.0134, 0.2842, 0.6748], ["O", 0.0159, 0.2532, 0.8069], ["O", 0.06, 0.1155, 0.1867], ["O", 0.1057, 0.2125, 0.601], ["O", 0.9281, 0.8104, 0.2757], ["O", 0.4661, 0.3638, 0.7684], ["O", 0.271, 0.0518, 0.1575], ["O", 0.4773, 0.583, 0.7421], ["O", 0.4452, 0.8428, 0.6281], ["O", 0.9807, 0.2503, 0.0262], ["O", 0.6634, 0.4719, 0.7484], ["O", 0.6855, 0.212, 0.5597], ["O", 0.3458, 0.179, 0.7448], ["O", 0.5414, 0.0486, 0.6251], ["Si", 0.7956, 0.2877, 0.5492], ["Si", 0.1411, 0.0139, 0.1565], ["O", 0.8464, 0.297, 0.4207], ["O", 0.5411, 0.4419, 0.5722], ["O", 0.4743, 0.1059, 0.0929], ["O", 0.6107, 0.5902, 0.1179], ["Si", 0.1615, 0.8858, 0.5236], ["O", 0.9064, 0.4167, 0.9029], ["Si", 0.8695, 0.7306, 0.9776], ["Si", 0.0589, 0.8175, 0.3091], ["Si", 0.5807, 0.1799, 0.0564], ["Dy", 0.1716, 0.4163, 0.5221], ["O", 0.8132, 0.6748, 0.0876], ["O", 0.0385, 0.4085, 0.641], ["O", 0.8143, 0.8811, 0.6882], ["O", 0.373, 0.918, 0.0176], ["Si", 0.5566, 0.9133, 0.6465], ["O", 0.7568, 0.0152, 0.8658], ["O", 0.2458, 0.3583, 0.8223], ["Si", 0.4156, 0.5794, 0.3944], ["Si", 0.1949, 0.6011, 0.3091], ["O", 0.7824, 0.802, 0.8993]]}, "structure_after_r2scan": {"lattice_angstrom": [[11.94, -0.071, -0.181], [-0.071, 12.0, 0.064], [-0.181, 0.064, 11.835]], "sites_fractional": [["Si", 0.7297, 0.6098, 0.1676], ["O", 0.3066, 0.1109, 0.9584], ["O", 0.7419, 0.6898, 0.2869], ["O", 0.2704, 0.8196, 0.4955], ["O", 0.302, 0.5656, 0.8672], ["O", 0.0163, 0.9128, 0.8382], ["Si", 0.7098, 0.0289, 0.373], ["Dy", 0.5174, 0.4612, 0.1872], ["O", 0.8901, 0.2462, 0.626], ["Si", 0.5678, 0.1407, 0.5216], ["O", 0.0893, 0.5233, 0.819], ["O", 0.7512, 0.1307, 0.2995], ["Si", 0.2026, 0.4755, 0.8801], ["Si", 0.3667, 0.0421, 0.0624], ["O", 0.7856, 0.0049, 0.4904], ["O", 0.8816, 0.5142, 0.722], ["O", 0.7225, 0.6153, 0.5849], ["Si", 0.3355, 0.8587, 0.9067], ["O", 0.9958, 0.0265, 0.6352], ["O", 0.5287, 0.5875, 0.3344], ["Si", 0.5355, 0.465, 0.7134], ["Si", 0.9368, 0.2831, 0.9044], ["O", 0.5954, 0.1746, 0.913], ["O", 0.1681, 0.5733, 0.4422], ["Si", 0.0444, 0.2299, 0.1435], ["Si", 0.9561, 0.5213, 0.8374], ["O", 0.1564, 0.3021, 0.1508], ["O", 0.6353, 0.8659, 0.5569], ["O", 0.9899, 0.7927, 0.0153], ["O", 0.4748, 0.2383, 0.497], ["O", 0.3864, 0.4482, 0.4158], ["O", 0.1134, 0.971, 0.0373], ["O", 0.1729, 0.4639, 0.0104], ["O", 0.3491, 0.4224, 0.1473], ["Si", 0.493, 0.3704, 0.4666], ["Si", 0.3593, 0.7545, 0.5763], ["O", 0.7505, 0.4882, 0.2344], ["O", 0.9837, 0.1282, 0.4253], ["O", 0.0573, 0.8306, 0.4467], ["Si", 0.9718, 0.2523, 0.3692], ["Si", 0.216, 0.424, 0.135], ["O", 0.7663, 0.4179, 0.5574], ["Si", 0.0608, 0.0952, 0.5354], ["O", 0.1639, 0.0591, 0.7823], ["O", 0.3034, 0.6893, 0.6814], ["O", 0.6132, 0.8965, 0.7726], ["Si", 0.2924, 0.081, 0.8244], ["Dy", 0.7491, 0.2901, 0.2315], ["O", 0.584, 0.0631, 0.4122], ["O", 0.1366, 0.8689, 0.6596], ["Dy", 0.6881, 0.548, 0.4193], ["Si", 0.7286, 0.1361, 0.9241], ["Si", 0.3434, 0.3168, 0.7438], ["Si", 0.3755, 0.6472, 0.792], ["O", 0.0795, 0.3239, 0.39], ["Si", 0.7608, 0.5123, 0.661], ["O", 0.8172, 0.7942, 0.4686], ["O", 0.0972, 0.7, 0.2699], ["Si", 0.0773, 0.9665, 0.7305], ["Si", 0.7696, 0.8854, 0.5565], ["Si", 0.0819, 0.8702, 0.9535], ["O", 0.3159, 0.6339, 0.3], ["Si", 0.7463, 0.8994, 0.8092], ["O", 0.2033, 0.8201, 0.9196], ["O", 0.1571, 0.5017, 0.2259], ["O", 0.8128, 0.2312, 0.8809], ["O", 0.9158, 0.6327, 0.8943], ["O", 0.3494, 0.9587, 0.8126], ["O", 0.7201, 0.14, 0.0662], ["O", 0.1265, 0.9107, 0.2545], ["O", 0.3169, 0.3612, 0.6201], ["O", 0.5906, 0.379, 0.3696], ["O", 0.1633, 0.0169, 0.4987], ["O", 0.7134, 0.9102, 0.3051], ["O", 0.9421, 0.2638, 0.2299], ["O", 0.4078, 0.7534, 0.8708], ["Si", 0.7983, 0.8082, 0.3316], ["O", 0.5906, 0.2985, 0.1208], ["O", 0.4202, 0.6618, 0.5026], ["Si", 0.0171, 0.2851, 0.668], ["O", 0.0184, 0.2573, 0.8026], ["O", 0.0741, 0.1094, 0.1933], ["O", 0.1051, 0.2068, 0.5999], ["O", 0.9176, 0.8271, 0.2735], ["O", 0.4693, 0.3665, 0.7782], ["O", 0.2834, 0.0411, 0.1677], ["O", 0.4846, 0.5847, 0.7465], ["O", 0.4404, 0.8489, 0.6307], ["O", 0.9852, 0.2278, 0.0202], ["O", 0.6679, 0.4677, 0.7496], ["O", 0.6845, 0.2113, 0.5481], ["O", 0.3471, 0.1813, 0.7543], ["O", 0.5397, 0.0539, 0.6245], ["Si", 0.7949, 0.2878, 0.5389], ["Si", 0.1515, 0.0063, 0.164], ["O", 0.8484, 0.2991, 0.4112], ["O", 0.5379, 0.4446, 0.5748], ["O", 0.4858, 0.102, 0.0965], ["O", 0.609, 0.5953, 0.1093], ["Si", 0.1575, 0.8824, 0.525], ["O", 0.9245, 0.4158, 0.919], ["Si", 0.8746, 0.7277, 0.9752], ["Si", 0.0489, 0.8161, 0.3106], ["Si", 0.5848, 0.1821, 0.0522], ["Dy", 0.1792, 0.4111, 0.5126], ["O", 0.819, 0.6693, 0.0846], ["O", 0.0498, 0.4067, 0.631], ["O", 0.8122, 0.8861, 0.6893], ["O", 0.3838, 0.9135, 0.0241], ["Si", 0.5537, 0.9191, 0.6482], ["O", 0.764, 0.0207, 0.8693], ["O", 0.2494, 0.3595, 0.8316], ["Si", 0.4078, 0.5871, 0.3905], ["Si", 0.1815, 0.6027, 0.3125], ["O", 0.7875, 0.8076, 0.903]]}, "run_times": ["r²SCAN and HSE06 on the channel in our DFT code, 2 runs (3 to 12 atoms): 22 to 28 s each on 16 vCPUs (AMD EPYC, Intel Xeon).", "melt, quench and vibrations of the glass with PET-MAD, 6 runs (115 atoms): 2,038 to 2,723 s each on 4 vCPUs (AMD EPYC).", "r²SCAN relaxation of the glass in our DFT code, 6 runs (115 atoms): 139 to 423 s each on 16 vCPUs (AMD EPYC, Intel Xeon).", "levels of the glass in our DFT code, once with HSE06 and twice with dielectric-dependent PBE0, 6 runs (115 atoms): 228 to 382 s each on 16 vCPUs (AMD EPYC, Intel Xeon).", "melt and quench of the film with PET-MAD, 16 runs (136 atoms): 993 to 2,637 s each on 4 vCPUs (AMD EPYC, Intel Xeon).", "relaxation of the sheet on the film with PET-MAD and D3, 16 runs (172 atoms): 380 to 764 s each on 4 vCPUs (AMD EPYC, Intel Xeon).", "r²SCAN+rVV10 relaxation of the stack in our DFT code, 16 runs (172 atoms): 60 to 128 s each on 16 vCPUs (AMD EPYC, Intel Xeon)."]}